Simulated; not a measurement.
{"formula": "Cu2MoO4(SeO3)", "space_group": "P2_1/c", "property": "infrared spectrum", "method": {"name": "r²SCAN+rVV10, from the harmonic vibrations at Γ and the Born charges, with those charges from Berry phases, and with the electronic permittivity in HSE06", "program": "dft", "known_error": "In our tests of r²SCAN on 200 measured infrared and Raman lines of 41 crystals, half of the frequencies were within 1.6% and nine in ten within 7%, soft ones worst, but no intensity was compared with a measurement; none of those tests was on a magnet."}, "notes": ["In our tests HSE06's electronic permittivity was 5% below the measured one in MnO, and 7 to 25% below PBEsol+U's in four oxides.", "By symmetry, the optical modes are 33Ag + 33Bg, seen in Raman spectra alone; and 32Au + 31Bu, seen in infrared spectra alone.", "Only a few kinds of bond are examined in naming a mode's motion, so it may also stretch others.", "The lines are at their harmonic, transverse frequencies. Stability away from Γ wasn't calculated. Intensities are areas, averaged over directions and for a mole of the formula as it's written. A relative one has the largest as 100, and is null where symmetry forbids the line. Brackets give the direction of the field that is absorbed. Only the main shares of the kinetic energy are given.", "The remaining notes are on the crystal's structure and ground state.", "r²SCAN binds monovalent Cu in oxides too weakly against divalent Cu and the metal, by about 0.1 eV for each Cu atom in our test against measurement. So it makes Cu₂O unstable against CuO and Cu, though the real one is stable.", "Without a U, the gap in r²SCAN+rVV10 of a compound with moments on an open d shell can be several times too narrow.", "r²SCAN+rVV10 can choose the wrong magnetic order, or give one to a crystal that really has none."], "caution": "Some of these results are doubtful; see the notes after them.", "values": {"infrared_active_lines": 63, "strongest_line_cm-1": 630, "its_intensity_km_per_mol": 1814, "total_intensity_km_per_mol": 7286, "highest_polar_longitudinal_frequency_cm-1": 961, "lines": [{"frequency_cm-1": 33, "symmetry": "Au (∥ b)", "relative_intensity": 0, "raman_active": false, "kinetic_energy": "Cu 49%, O 40%"}, {"frequency_cm-1": 41, "symmetry": "Bg", "relative_intensity": null, "raman_active": true, "kinetic_energy": "Cu 33%, Mo 29%, O 28%"}, {"frequency_cm-1": 51, "symmetry": "Bu (⊥ b)", "relative_intensity": 0, "raman_active": false, "kinetic_energy": "O 62%, Cu 26%"}, {"frequency_cm-1": 57, "symmetry": "Ag", "relative_intensity": null, "raman_active": true, "kinetic_energy": "O 40%, Mo 29%, Cu 27%"}, {"frequency_cm-1": 78, "symmetry": "Ag", "relative_intensity": null, "raman_active": true, "kinetic_energy": "O 71%, Cu 16%"}, {"frequency_cm-1": 80, "symmetry": "Au (∥ b)", "relative_intensity": 0, "raman_active": false, "kinetic_energy": "Cu 76%"}, {"frequency_cm-1": 86, "symmetry": "Bg", "relative_intensity": null, "raman_active": true, "kinetic_energy": "O 52%, Cu 25%, Mo 16%"}, {"frequency_cm-1": 96, "symmetry": "Bu (⊥ b)", "relative_intensity": 0, "raman_active": false, "kinetic_energy": "Cu 65%, O 30%"}, {"frequency_cm-1": 96, "symmetry": "Au (∥ b)", "relative_intensity": 0, "raman_active": false, "kinetic_energy": "Mo 33%, Cu 31%, O 28%"}, {"frequency_cm-1": 100, "symmetry": "Au (∥ b)", "relative_intensity": 0, "raman_active": false, "kinetic_energy": "Mo 38%, O 36%"}, {"frequency_cm-1": 101, "symmetry": "Bg", "relative_intensity": null, "raman_active": true, "kinetic_energy": "O 41%, Mo 36%, Se 17%"}, {"frequency_cm-1": 101, "symmetry": "Ag", "relative_intensity": null, "raman_active": true, "kinetic_energy": "O 31%, Mo 30%, Cu 25%"}, {"frequency_cm-1": 102, "symmetry": "Ag", "relative_intensity": null, "raman_active": true, "kinetic_energy": "O 42%, Cu 27%, Mo 16%"}, {"frequency_cm-1": 103, "symmetry": "Bu (⊥ b)", "relative_intensity": 1, "raman_active": false, "kinetic_energy": "Cu 47%, O 41%"}, {"frequency_cm-1": 105, "symmetry": "Bg", "relative_intensity": null, "raman_active": true, "kinetic_energy": "Cu 34%, O 28%, Mo 23%"}, {"frequency_cm-1": 111, "symmetry": "Bg", "relative_intensity": null, "raman_active": true, "kinetic_energy": "Cu 45%, O 35%"}, {"frequency_cm-1": 115, "symmetry": "Ag", "relative_intensity": null, "raman_active": true, "kinetic_energy": "Se 41%, O 38%, Mo 15%"}, {"frequency_cm-1": 120, "symmetry": "Au (∥ b)", "relative_intensity": 0, "raman_active": false, "kinetic_energy": "Cu 39%, O 35%, Se 18%"}, {"frequency_cm-1": 122, "symmetry": "Ag", "relative_intensity": null, "raman_active": true, "kinetic_energy": "Cu 76%"}, {"frequency_cm-1": 125, "symmetry": "Au (∥ b)", "relative_intensity": 0, "raman_active": false, "kinetic_energy": "O 43%, Se 22%, Mo 21%"}, {"frequency_cm-1": 125, "symmetry": "Bu (⊥ b)", "relative_intensity": 0, "raman_active": false, "kinetic_energy": "O 47%, Mo 41%"}, {"frequency_cm-1": 127, "symmetry": "Bg", "relative_intensity": null, "raman_active": true, "kinetic_energy": "O 47%, Mo 23%, Cu 19%"}, {"frequency_cm-1": 127, "symmetry": "Ag", "relative_intensity": null, "raman_active": true, "kinetic_energy": "Se 39%, O 36%, Cu 17%"}, {"frequency_cm-1": 131, "symmetry": "Bg", "relative_intensity": null, "raman_active": true, "kinetic_energy": "Cu 43%, O 42%"}, {"frequency_cm-1": 133, "symmetry": "Au (∥ b)", "relative_intensity": 0, "raman_active": false, "kinetic_energy": "O 50%, Se 20%, Cu 17%"}, {"frequency_cm-1": 136, "symmetry": "Bu (⊥ b)", "relative_intensity": 0, "raman_active": false, "kinetic_energy": "O 44%, Mo 29%, Se 18%"}, {"frequency_cm-1": 140, "symmetry": "Ag", "relative_intensity": null, "raman_active": true, "kinetic_energy": "Mo 41%, Cu 28%, O 28%"}, {"frequency_cm-1": 140, "symmetry": "Bu (⊥ b)", "relative_intensity": 1, "raman_active": false, "kinetic_energy": "Se 44%, O 28%, Cu 18%"}, {"frequency_cm-1": 142, "symmetry": "Au (∥ b)", "relative_intensity": 0, "raman_active": false, "kinetic_energy": "Se 41%, O 40%"}, {"frequency_cm-1": 152, "symmetry": "Bg", "relative_intensity": null, "raman_active": true, "kinetic_energy": "Cu 47%, Se 25%, O 21%"}, {"frequency_cm-1": 154, "symmetry": "Bu (⊥ b)", "relative_intensity": 1, "raman_active": false, "kinetic_energy": "O 38%, Cu 28%, Mo 22%"}, {"frequency_cm-1": 155, "symmetry": "Ag", "relative_intensity": null, "raman_active": true, "kinetic_energy": "Cu 42%, O 41%"}, {"frequency_cm-1": 156, "symmetry": "Bg", "relative_intensity": null, "raman_active": true, "kinetic_energy": "Cu 37%, Se 35%, O 25%"}, {"frequency_cm-1": 164, "symmetry": "Ag", "relative_intensity": null, "raman_active": true, "kinetic_energy": "Se 53%, O 36%"}, {"frequency_cm-1": 167, "symmetry": "Bu (⊥ b)", "relative_intensity": 0, "raman_active": false, "kinetic_energy": "O 43%, Se 38%"}, {"frequency_cm-1": 173, "symmetry": "Bg", "relative_intensity": null, "raman_active": true, "kinetic_energy": "Se 42%, O 30%, Cu 27%"}, {"frequency_cm-1": 174, "symmetry": "Ag", "relative_intensity": null, "raman_active": true, "kinetic_energy": "O 79%"}, {"frequency_cm-1": 177, "symmetry": "Bu (⊥ b)", "relative_intensity": 0, "raman_active": false, "kinetic_energy": "O 67%, Se 17%"}, {"frequency_cm-1": 180, "symmetry": "Au (∥ b)", "relative_intensity": 0, "raman_active": false, "kinetic_energy": "O 61%, Se 20%, Cu 19%"}, {"frequency_cm-1": 187, "symmetry": "Bg", "relative_intensity": null, "raman_active": true, "kinetic_energy": "O 70%, Se 17%"}, {"frequency_cm-1": 200, "symmetry": "Au (∥ b)", "relative_intensity": 2, "raman_active": false, "kinetic_energy": "O 43%, Cu 34%"}, {"frequency_cm-1": 202, "symmetry": "Au (∥ b)", "relative_intensity": 0, "raman_active": false, "kinetic_energy": "O 68%, Cu 16%"}, {"frequency_cm-1": 214, "symmetry": "Ag", "relative_intensity": null, "raman_active": true, "kinetic_energy": "O 54%, Cu 39%"}, {"frequency_cm-1": 217, "symmetry": "Bg", "relative_intensity": null, "raman_active": true, "kinetic_energy": "O 47%, Cu 32%"}, {"frequency_cm-1": 218, "symmetry": "Au (∥ b)", "relative_intensity": 0, "raman_active": false, "kinetic_energy": "O 46%, Cu 32%, Se 17%"}, {"frequency_cm-1": 219, "symmetry": "Bu (⊥ b)", "relative_intensity": 1, "raman_active": false, "kinetic_energy": "O 61%, Cu 31%"}, {"frequency_cm-1": 222, "symmetry": "Ag", "relative_intensity": null, "raman_active": true, "kinetic_energy": "O 53%, Cu 44%"}, {"frequency_cm-1": 223, "symmetry": "Bg", "relative_intensity": null, "raman_active": true, "kinetic_energy": "O 44%, Cu 31%"}, {"frequency_cm-1": 227, "symmetry": "Bu (⊥ b)", "relative_intensity": 3, "raman_active": false, "kinetic_energy": "Cu 58%, O 37%"}, {"frequency_cm-1": 228, "symmetry": "Bu (⊥ b)", "relative_intensity": 0, "raman_active": false, "kinetic_energy": "O 54%, Cu 34%"}, {"frequency_cm-1": 231, "symmetry": "Ag", "relative_intensity": null, "raman_active": true, "kinetic_energy": "O 49%, Cu 48%"}, {"frequency_cm-1": 238, "symmetry": "Bu (⊥ b)", "relative_intensity": 0, "raman_active": false, "kinetic_energy": "Cu 67%, O 20%"}, {"frequency_cm-1": 242, "symmetry": "Ag", "relative_intensity": null, "raman_active": true, "kinetic_energy": "Cu 55%, O 27%"}, {"frequency_cm-1": 248, "symmetry": "Bu (⊥ b)", "relative_intensity": 0, "raman_active": false, "kinetic_energy": "O 59%, Cu 20%, Se 20%"}, {"frequency_cm-1": 253, "symmetry": "Ag", "relative_intensity": null, "raman_active": true, "kinetic_energy": "O 42%, Cu 29%, Se 26%"}, {"frequency_cm-1": 254, "symmetry": "Au (∥ b)", "relative_intensity": 0, "raman_active": false, "kinetic_energy": "O 62%, Cu 32%"}, {"frequency_cm-1": 261, "symmetry": "Bg", "relative_intensity": null, "raman_active": true, "kinetic_energy": "O 61%, Cu 32%"}, {"frequency_cm-1": 263, "symmetry": "Bg", "relative_intensity": null, "raman_active": true, "kinetic_energy": "O 66%, Cu 28%"}, {"frequency_cm-1": 263, "symmetry": "Au (∥ b)", "relative_intensity": 0, "raman_active": false, "kinetic_energy": "O 61%, Cu 30%"}, {"frequency_cm-1": 266, "symmetry": "Au (∥ b)", "relative_intensity": 0, "raman_active": false, "kinetic_energy": "O 77%, Cu 22%"}, {"frequency_cm-1": 277, "symmetry": "Au (∥ b)", "relative_intensity": 12, "raman_active": false, "kinetic_energy": "O 81%"}, {"frequency_cm-1": 278, "symmetry": "Bu (⊥ b)", "relative_intensity": 0, "raman_active": false, "kinetic_energy": "O 69%, Cu 25%"}, {"frequency_cm-1": 281, "symmetry": "Bg", "relative_intensity": null, "raman_active": true, "kinetic_energy": "O 69%, Cu 23%"}, {"frequency_cm-1": 286, "symmetry": "Au (∥ b)", "relative_intensity": 0, "raman_active": false, "kinetic_energy": "O 53%, Cu 43%"}, {"frequency_cm-1": 287, "symmetry": "Ag", "relative_intensity": null, "raman_active": true, "kinetic_energy": "O 64%, Cu 32%"}, {"frequency_cm-1": 287, "symmetry": "Bg", "relative_intensity": null, "raman_active": true, "kinetic_energy": "O 81%"}, {"frequency_cm-1": 291, "symmetry": "Bg", "relative_intensity": null, "raman_active": true, "kinetic_energy": "O 57%, Cu 40%"}, {"frequency_cm-1": 299, "symmetry": "Ag", "relative_intensity": null, "raman_active": true, "kinetic_energy": "O 93%"}, {"frequency_cm-1": 306, "symmetry": "Bu (⊥ b)", "relative_intensity": 3, "raman_active": false, "kinetic_energy": "O 87%"}, {"frequency_cm-1": 309, "symmetry": "Bg", "relative_intensity": null, "raman_active": true, "kinetic_energy": "O 75%, Cu 16%"}, {"frequency_cm-1": 315, "symmetry": "Au (∥ b)", "relative_intensity": 1, "raman_active": false, "kinetic_energy": "O 73%"}, {"frequency_cm-1": 334, "symmetry": "Ag", "relative_intensity": null, "raman_active": true, "kinetic_energy": "O 83%"}, {"frequency_cm-1": 336, "symmetry": "Bu (⊥ b)", "relative_intensity": 3, "raman_active": false, "kinetic_energy": "O 83%"}, {"frequency_cm-1": 347, "symmetry": "Bu (⊥ b)", "relative_intensity": 1, "raman_active": false, "kinetic_energy": "O 78%"}, {"frequency_cm-1": 348, "symmetry": "Ag", "relative_intensity": null, "raman_active": true, "kinetic_energy": "O 84%"}, {"frequency_cm-1": 351, "symmetry": "Au (∥ b)", "relative_intensity": 0, "raman_active": false, "kinetic_energy": "O 68%, Mo 23%"}, {"frequency_cm-1": 355, "symmetry": "Bg", "relative_intensity": null, "raman_active": true, "kinetic_energy": "O 72%, Mo 22%"}, {"frequency_cm-1": 365, "symmetry": "Bu (⊥ b)", "relative_intensity": 0, "raman_active": false, "kinetic_energy": "O 78%"}, {"frequency_cm-1": 366, "symmetry": "Ag", "relative_intensity": null, "raman_active": true, "kinetic_energy": "O 86%"}, {"frequency_cm-1": 367, "symmetry": "Au (∥ b)", "relative_intensity": 0, "raman_active": false, "kinetic_energy": "O 76%, Mo 15%"}, {"frequency_cm-1": 368, "symmetry": "Bg", "relative_intensity": null, "raman_active": true, "kinetic_energy": "O 79%, Mo 16%"}, {"frequency_cm-1": 388, "symmetry": "Ag", "relative_intensity": null, "raman_active": true, "kinetic_energy": "O 85%"}, {"frequency_cm-1": 388, "symmetry": "Au (∥ b)", "relative_intensity": 0, "raman_active": false, "kinetic_energy": "O 67%, Se 17%, Cu 15%"}, {"frequency_cm-1": 390, "symmetry": "Bu (⊥ b)", "relative_intensity": 5, "raman_active": false, "kinetic_energy": "O 83%"}, {"frequency_cm-1": 398, "symmetry": "Ag", "relative_intensity": null, "raman_active": true, "kinetic_energy": "O 67%"}, {"frequency_cm-1": 398, "symmetry": "Bg", "relative_intensity": null, "raman_active": true, "kinetic_energy": "O 73%, Cu 15%"}, {"frequency_cm-1": 403, "symmetry": "Bu (⊥ b)", "relative_intensity": 0, "raman_active": false, "kinetic_energy": "O 74%"}, {"frequency_cm-1": 418, "symmetry": "Bg", "relative_intensity": null, "raman_active": true, "kinetic_energy": "O 91%"}, {"frequency_cm-1": 443, "symmetry": "Au (∥ b)", "relative_intensity": 0, "raman_active": false, "kinetic_energy": "O 93%"}, {"frequency_cm-1": 449, "symmetry": "Bg", "relative_intensity": null, "raman_active": true, "kinetic_energy": "O 93%"}, {"frequency_cm-1": 450, "symmetry": "Au (∥ b)", "relative_intensity": 0, "raman_active": false, "kinetic_energy": "O 92%"}, {"frequency_cm-1": 479, "symmetry": "Bu (⊥ b)", "relative_intensity": 17, "raman_active": false, "kinetic_energy": "O 83%"}, {"frequency_cm-1": 484, "symmetry": "Ag", "relative_intensity": null, "raman_active": true, "kinetic_energy": "O 89%"}, {"frequency_cm-1": 498, "symmetry": "Ag", "relative_intensity": null, "raman_active": true, "kinetic_energy": "O 83%"}, {"frequency_cm-1": 503, "symmetry": "Au (∥ b)", "relative_intensity": 0, "raman_active": false, "kinetic_energy": "O 84%"}, {"frequency_cm-1": 505, "symmetry": "Bu (⊥ b)", "relative_intensity": 11, "raman_active": false, "kinetic_energy": "O 90%"}, {"frequency_cm-1": 514, "symmetry": "Bg", "relative_intensity": null, "raman_active": true, "kinetic_energy": "O 84%"}, {"frequency_cm-1": 541, "symmetry": "Bu (⊥ b)", "relative_intensity": 15, "raman_active": false, "kinetic_energy": "O 81%"}, {"frequency_cm-1": 546, "symmetry": "Bg", "relative_intensity": null, "raman_active": true, "kinetic_energy": "O 82%"}, {"frequency_cm-1": 548, "symmetry": "Au (∥ b)", "relative_intensity": 0, "raman_active": false, "kinetic_energy": "O 82%"}, {"frequency_cm-1": 549, "symmetry": "Ag", "relative_intensity": null, "raman_active": true, "kinetic_energy": "O 82%"}, {"frequency_cm-1": 619, "symmetry": "Ag", "relative_intensity": null, "raman_active": true, "kinetic_energy": "O 84%", "motion": "stretches Se–O"}, {"frequency_cm-1": 630, "symmetry": "Au (∥ b)", "relative_intensity": 100, "raman_active": false, "kinetic_energy": "O 85%", "motion": "stretches Se–O"}, {"frequency_cm-1": 635, "symmetry": "Bu (⊥ b)", "relative_intensity": 6, "raman_active": false, "kinetic_energy": "O 84%", "motion": "stretches Se–O"}, {"frequency_cm-1": 655, "symmetry": "Bg", "relative_intensity": null, "raman_active": true, "kinetic_energy": "O 85%", "motion": "stretches Se–O"}, {"frequency_cm-1": 688, "symmetry": "Bu (⊥ b)", "relative_intensity": 39, "raman_active": false, "kinetic_energy": "O 84%, Se 16%", "motion": "stretches Se–O"}, {"frequency_cm-1": 694, "symmetry": "Au (∥ b)", "relative_intensity": 0, "raman_active": false, "kinetic_energy": "O 82%, Se 18%", "motion": "stretches Se–O"}, {"frequency_cm-1": 731, "symmetry": "Ag", "relative_intensity": null, "raman_active": true, "kinetic_energy": "O 86%", "motion": "stretches Se–O"}, {"frequency_cm-1": 738, "symmetry": "Bg", "relative_intensity": null, "raman_active": true, "kinetic_energy": "O 84%", "motion": "stretches Se–O"}, {"frequency_cm-1": 754, "symmetry": "Ag", "relative_intensity": null, "raman_active": true, "kinetic_energy": "O 86%", "motion": "stretches Mo–O"}, {"frequency_cm-1": 757, "symmetry": "Bu (⊥ b)", "relative_intensity": 0, "raman_active": false, "kinetic_energy": "O 85%", "motion": "stretches Mo–O"}, {"frequency_cm-1": 776, "symmetry": "Au (∥ b)", "relative_intensity": 8, "raman_active": false, "kinetic_energy": "O 87%", "motion": "stretches Mo–O and Se–O"}, {"frequency_cm-1": 783, "symmetry": "Bu (⊥ b)", "relative_intensity": 16, "raman_active": false, "kinetic_energy": "O 90%", "motion": "stretches Se–O"}, {"frequency_cm-1": 785, "symmetry": "Au (∥ b)", "relative_intensity": 15, "raman_active": false, "kinetic_energy": "O 89%", "motion": "stretches Se–O"}, {"frequency_cm-1": 795, "symmetry": "Bg", "relative_intensity": null, "raman_active": true, "kinetic_energy": "O 90%", "motion": "stretches Se–O"}, {"frequency_cm-1": 802, "symmetry": "Ag", "relative_intensity": null, "raman_active": true, "kinetic_energy": "O 89%", "motion": "stretches Se–O"}, {"frequency_cm-1": 812, "symmetry": "Bg", "relative_intensity": null, "raman_active": true, "kinetic_energy": "O 87%", "motion": "stretches Mo–O"}, {"frequency_cm-1": 857, "symmetry": "Bu (⊥ b)", "relative_intensity": 66, "raman_active": false, "kinetic_energy": "O 84%, Mo 16%", "motion": "stretches Mo–O"}, {"frequency_cm-1": 860, "symmetry": "Ag", "relative_intensity": null, "raman_active": true, "kinetic_energy": "O 84%, Mo 15%", "motion": "stretches Mo–O"}, {"frequency_cm-1": 868, "symmetry": "Bg", "relative_intensity": null, "raman_active": true, "kinetic_energy": "O 81%, Mo 19%", "motion": "stretches Mo–O"}, {"frequency_cm-1": 870, "symmetry": "Au (∥ b)", "relative_intensity": 10, "raman_active": false, "kinetic_energy": "O 81%, Mo 19%", "motion": "stretches Mo–O"}, {"frequency_cm-1": 874, "symmetry": "Ag", "relative_intensity": null, "raman_active": true, "kinetic_energy": "O 82%, Mo 17%", "motion": "stretches Mo–O"}, {"frequency_cm-1": 882, "symmetry": "Au (∥ b)", "relative_intensity": 2, "raman_active": false, "kinetic_energy": "O 81%, Mo 19%", "motion": "stretches Mo–O"}, {"frequency_cm-1": 894, "symmetry": "Bg", "relative_intensity": null, "raman_active": true, "kinetic_energy": "O 82%, Mo 17%", "motion": "stretches Mo–O"}, {"frequency_cm-1": 902, "symmetry": "Bu (⊥ b)", "relative_intensity": 44, "raman_active": false, "kinetic_energy": "O 82%, Mo 18%", "motion": "stretches Mo–O"}, {"frequency_cm-1": 933, "symmetry": "Bu (⊥ b)", "relative_intensity": 3, "raman_active": false, "kinetic_energy": "O 97%", "motion": "stretches Mo–O"}, {"frequency_cm-1": 935, "symmetry": "Ag", "relative_intensity": null, "raman_active": true, "kinetic_energy": "O 98%", "motion": "stretches Mo–O"}, {"frequency_cm-1": 940, "symmetry": "Au (∥ b)", "relative_intensity": 7, "raman_active": false, "kinetic_energy": "O 97%", "motion": "stretches Mo–O"}, {"frequency_cm-1": 943, "symmetry": "Bg", "relative_intensity": null, "raman_active": true, "kinetic_energy": "O 96%", "motion": "stretches Mo–O"}]}, "structure": {"cell": {"a": 8.055, "b": 8.986, "c": 8.349, "beta": 104.83}, "sites": [["Cu", "4e", 0.1858, 0.008, 0.4728], ["Cu", "4e", 0.1882, 0.0073, 0.1192], ["Mo", "4e", 0.3792, 0.7082, 0.343], ["Se", "4e", 0.184, 0.1736, 0.7952], ["O", "4e", 0.0645, 0.1146, 0.6065], ["O", "4e", 0.0646, 0.109, 0.9222], ["O", "4e", 0.1129, 0.1418, 0.2788], ["O", "4e", 0.2832, 0.6053, 0.8206], ["O", "4e", 0.3192, 0.6022, 0.16], ["O", "4e", 0.3275, 0.6075, 0.5047], ["O", "4e", 0.3995, 0.2295, 0.1071]], "relaxed_in": "r²SCAN+rVV10", "starting_structure": "a measured one from the Crystallography Open Database"}, "ground_state": {"method": "r²SCAN+rVV10", "program": "dft", "energy_above_hull_meV_per_atom": 19, "magnetic_order": "antiferromagnetic"}, "notes_on_the_results": {"notes": ["The Born charges, as means over directions and each element's atoms, are 2.30 for Cu, 4.37 for Mo, 3.24 for Se and −1.74 for O. A line's dipole needn't follow from the mean Born charges, since their principal values run from 1.73 to 2.85 for Cu, from 1.86 to 4.22 for Se and from −3.81 to −0.54 for O.", "The polar mode at 33 cm⁻¹ is so soft that it would need more k-points than we allow."]}, "run_times": {"this_property": ["r²SCAN+rVV10 finite-difference Γ-point phonons with their ground state (44 atoms, 36 k-points, spin-polarised): 1.7 h on 16 vCPUs (Intel Xeon).", "r²SCAN+rVV10 single point with Berry-phase polarisation, 67 runs (44 atoms, 5×5×5 k-mesh, spin-polarised): 1.9 to 7.5 min each on 16 vCPUs, summing to 4.3 h.", "HSE06 single point (44 atoms, 16 k-points, spin-polarised): 4.2 min on 16 vCPUs (Intel Xeon).", "HSE06 DFPT permittivity and Born charges with their ground state (44 atoms, 16 k-points, further k-points of its own for the field's response, spin-polarised): 51 min on 32 vCPUs (Intel Xeon).", "Together these used 123 vCPU-hours."]}}